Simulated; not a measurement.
{"formula": "Cs3Sr2CaBr9", "space_group": "P-3m1", "property": "relaxed structure and formation energy", "method": {"name": "r²SCAN+rVV10", "program": "dft"}, "notes": ["A learned potential took the relaxation's first steps, and DFT finished it. No distortion of lower symmetry was looked for, except any that an order of spins or orbitals brings, so the crystal may be unstable against one.", "The hull is built from a list of measured and predicted phases of these elements, in the same method. Most of those were relaxed by a learned potential and then loosely by DFT, which in a few left the potential's cell as it was.", "A label such as Cs1 counts that element's sites, in the structure's order.", "The formation energy is relative to bcc Cs, fcc Sr (ferromagnetic in r²SCAN+rVV10, unlike the real metal; the moments lower that metal by about 8 meV per Sr atom), fcc Ca and solid Br₂.", "Our list of phases has no other structure of this formula, so none was compared.", "The gap of a halide in r²SCAN+rVV10 is typically 25 to 35% too narrow, by our tests."], "values": {"formation_energy_eV_per_atom": -2.257, "energy_above_hull_meV_per_atom": 29, "cohesive_energy_eV_per_atom": 3.71, "band_gap_eV": 4.96, "gap_is_direct": false, "least_direct_gap_eV": 5.08, "density_g_per_cm3": 3.74, "volume_Å3_per_atom": 39.49, "magnetic_order": "none", "dimensions_of_bonding": 3, "is_polar": false, "nearest_neighbours_Å": {"Ca–Br": 2.83, "Sr–Br": 2.95, "Cs–Br": 4.11}, "neighbours": {"Cs1": "12 Br (6 at 4.12 and 6 at 4.13 Å) [CsBr₁₂ cuboctahedron]", "Cs2": "12 Br (3 at 4.11 and 9 at 4.12 Å) [CsBr₁₂ cuboctahedron]", "Sr": "6 Br (3 at 2.95 and 3 at 2.96 Å) [SrBr₆ octahedron]", "Ca": "6 Br at 2.83 Å [CaBr₆ octahedron]", "Br1": "2 Sr at 2.95 Å (180° apart) and 4 Cs at 4.12 Å", "Br2": "1 Ca at 2.83 Å, 1 Sr at 2.96 Å and 4 Cs (1 at 4.11, 2 at 4.12 and 1 at 4.13 Å)"}, "lowest_mixture_of_other_formulas": [{"formula": "CsSr2Br5", "space_group": "P2_1/c", "share_of_atoms": 0.533, "formation_energy_eV_per_atom": -2.363, "structure_is_by_analogy": true}, {"formula": "CsCaBr3", "space_group": "Pm-3m", "share_of_atoms": 0.333, "formation_energy_eV_per_atom": -2.254, "structure_is_from": "the Materials Project"}, {"formula": "CsBr", "space_group": "Pm-3m", "share_of_atoms": 0.133, "formation_energy_eV_per_atom": -2.06, "structure_is_from": "the Materials Project"}], "energy_above_that_mixture_meV_per_atom": 29}, "structure": {"cell": {"a": 8.233, "c": 10.091}, "sites": [["Cs", "1a", 0, 0, 0], ["Cs", "2d", "1/3", "2/3", 0.3335], ["Sr", "2d", "1/3", "2/3", 0.8267], ["Ca", "1b", 0, 0, 0.5], ["Br", "3e", 0.5, 0, 0], ["Br", "6i", 0.1624, 0.8376, 0.6612]], "relaxed_in": "r²SCAN+rVV10", "before_relaxation": {"source": "a calculated one from the Alexandria database", "space_group": "P-3m1", "cell": {"a": 8.393, "c": 10.295}, "sites": [["Cs", "1a", 0, 0, 0], ["Cs", "2d", "1/3", "2/3", 0.333], ["Sr", "2d", "1/3", "2/3", 0.8272], ["Ca", "1b", 0, 0, 0.5], ["Br", "3e", 0.5, 0, 0], ["Br", "6i", 0.1625, 0.8375, 0.6612]]}}, "notes_on_the_results": {"notes": ["Through its 6 Br, Sr shares corners with 3 Sr (Sr–Br–Sr 180°) and 3 Ca. Through its 6 Br, Ca shares corners with 6 Sr. That count leaves out Cs.", "No moments survive from a start with parallel spins.", "The band gap is indirect, from A to Γ. The least direct gap lies at Γ."], "on_the_method": {"known_error": "On compounds with a large volume per atom in our tests, it missed measured formation enthalpies by 0.06 eV per atom and volumes by 1.7% on average. Its competing phases and elements may have used any of our builds. Put on one zero, their energies agreed within 0.13 meV per atom in nine of ten, but about one magnetic run in fifty ended in another state."}}, "run_times": {"relaxation_and_ground_state": ["The learned potential PET-MAD, first guess at the structure, which DFT may not use (15 atoms): 9 s on 4 vCPUs (AMD EPYC).", "r²SCAN+rVV10 single point (15 atoms, 18 k-points, spin-polarised): 32 s on 4 vCPUs (Intel Xeon).", "r²SCAN+rVV10 relaxation, 2 runs (15 atoms): 9 s (18 k-points, 6 steps) and 10 s (100 k-points, 2 steps) on 16 vCPUs (Intel Xeon).", "r²SCAN+rVV10 single point with band energies (15 atoms, 18 k-points, bands at 35 k-points): 7 s on 16 vCPUs (AMD EPYC).", "r²SCAN+rVV10 single point with band energies (15 atoms, 18 k-points, bands at 8 k-points): 22 s on 4 vCPUs (Intel Xeon).", "Together these used 11 vCPU-minutes."]}}